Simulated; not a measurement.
{"formula": "ScTi4Zn5", "space_group": "P4/mmm", "property": "a calculation that gave no result", "of": {"calculation": "magnetocrystalline anisotropy", "settings": {"functional": "r2SCAN", "self-consistent": false}}, "method": {"name": "magnetocrystalline anisotropy, for the crystal as relaxed in r²SCAN", "program": "dft"}, "notes": ["The remaining notes are on the crystal's structure and ground state.", "r²SCAN can give a metal moments that are too large, or that the real one lacks, and can choose the wrong order."], "caution": "The crystal's structure or ground state is in some doubt; see the notes after the results.", "structure": {"cell": {"a": 3.198, "c": 15.615}, "sites": [["Sc", "1a", 0, 0, 0], ["Ti", "2g", 0, 0, 0.2086], ["Ti", "2g", 0, 0, 0.4022], ["Zn", "1d", 0.5, 0.5, 0.5], ["Zn", "2h", 0.5, 0.5, 0.1113], ["Zn", "2h", 0.5, 0.5, 0.3057]], "relaxed_in": "r²SCAN", "starting_structure": "a calculated one from the Alexandria database"}, "ground_state": {"method": "r²SCAN", "program": "dft", "energy_above_hull_meV_per_atom": 34, "magnetic_order": "antiferromagnetic"}, "notes_on_the_results": {"notes": ["The anisotropy is not settled, since the spins' response to spin–orbit coupling could not be solved.", "The remaining notes are on the crystal's structure and ground state.", "In its magnetic order, a distortion strains the crystal by up to 0.9%, which is averaged out in the structure that is given."]}, "run_times": {"this_calculation": ["r²SCAN single point with force-theorem magnetic anisotropy, stopped by an error (20 atoms, 120 k-points, spin-polarised): 1.7 min on 16 vCPUs (AMD EPYC)."]}}